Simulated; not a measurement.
{"material": "amorphous Al₀.₈P₀.₂O₁.₇ on Si", "family": "amorphous insulators on silicon, germanium and other cubic channels", "design": {"channel": "Si", "host": "Al", "guest": "P", "share": 0.2, "nitrogen": 0}, "what": "band alignment of amorphous Al₀.₈P₀.₂O₁.₇ and Si(001), as the mean of 10 stacks", "method": "A stack is periodic, with two abrupt interfaces on Si(001), and has no native oxide, interlayer or hydrogen. No fixed charge is added. The insulator has just enough extra anions to take the electrons of the faces' cut bonds. The insulator was melted and quenched between the faces by the learned potential PET-MAD, with every mass set to 25 u, under restraints that keep the channel whole, its back bonds free of anions, the anions apart and the film unpolarised. Then r²SCAN relaxed it for up to about eight steps at one k-point, with the channel's inner planes held, and lined up the two sides by the potentials at their atoms. The insulator's edges are medians over 6 cells of the glass alone, which PET-MAD quenched and r²SCAN relaxed. They are from PBE0 with 1/ε∞ of exact exchange, in one snapshot of PET-MAD's zero-point and 300 K vibrations. The channel's edges are HSE06's at r²SCAN's lattice, with the valence edge raised as spin–orbit coupling raises r²SCAN's. The code is our DFT code, but for the channel's lattice and spin–orbit shift and the glass's ε∞, which are VASP's. VASP is version 6.6.1, in our patched build r9 for the channel, and our patched build r10 for the permittivity. Stacks and cells of the glass are tested by their structures, with limits of our own, and those that fail are left out of the means. A stack fails if no chain of bonds leads through its insulator, if it holds a molecule of N₂, or if it partly crystallised. A cell of the glass fails for either of the last two reasons, and also counts as partly crystallised if neighbouring cations' bond-order vectors q₆ overlap by over 0.5 on average. One with a bond between two anions is also run in r²SCAN on 2×2×2 k-points, and fails unless it has a gap of at least 0.5 eV there. Any that fail several tests are counted under only one. The method's own check against measurements was made without these tests. PET-MAD gives forces in two ways, as the gradient of its energy and by a quicker direct prediction, which needn't agree with it. The glass alone was quenched with the gradient. The stacks, and the glasses in the method's own check against measurements, were quenched with the direct forces. On average, the middles of the stacks' films are 94% as dense as the glass. In 7 of the 10 stacks that count, a cation is bonded to only a few of the film's anions, all on one side, and so may be reduced. In 5 of the 10 stacks that count, the potential bends inside the channel as if that had lost electrons to the film. The optical permittivity is from r²SCAN in VASP.", "check_against_measurements": {"summary": "This method failed its check, against internal photoemission from one group on 12 channels and photoemission from seven groups on silicon. Between channels, a change in the insulator's conduction edge over the channel's valence edge was 0.68 eV off (root mean square), where 0.5 was allowed and predicting no change gives 0.70. A change of insulator was 0.69 eV off for electrons, against 0.64, and 0.87 for holes, against 0.92. Without silica, both were about twice as far off as predicting no change. Against internal photoemission, the conduction edges of insulators other than silica lay 0.5 eV too low on silicon, on average, and 0.5 eV too high on germanium. Barriers for holes were 0.7 eV too high on average, and Al₂O₃'s and HfO₂'s on silicon 0.9 to 2.3 eV too high. Nine of the alloy channels weren't compared, SiGe among them. The channel's gap, which the barrier for electrons subtracts, is unchecked, as are the density, the permittivity and the bonds.", "properties": {}}, "caveats": ["The potential feels no long-range field, and it sets where the ions near the interface end up, and so the interface's dipole. Melting eight pairs again in r²SCAN moved their mean barriers by up to 0.7 eV, and the standard errors leave that out.", "A stack has a gap if r²SCAN gives it over 0.3 eV at its one k-point. The others are averaged in, and the mean is unsound if they are the majority.", "By our own rule, a cell is partly crystallised if its cations' strongest Bragg peak is over half a perfect crystal's. Glassy ones have 0.15 to 0.4 of it, and some lie between.", "The hybrid's gaps of these glasses can miss those of real films by about 2 eV either way. Silica's is 9.9 eV against a measured 8.9 (Afanas'ev and Stesmans, 2000)."], "percent_of_stacks_with_a_gap": 30.0, "channel_gap_ev": 1.117, "values": {"electron_barrier_ev": null, "hole_barrier_ev": null, "insulator_gap_ev": 7.98, "density_g_cm3": 2.53, "optical_permittivity": 2.348}, "standard_errors_of_sampling": {"electron_barrier_ev": null, "hole_barrier_ev": null, "insulator_gap_ev": 0.093, "density_g_cm3": 0.014, "optical_permittivity": 0.012}, "standard_deviation_between_stacks_ev": null, "with_the_glass_edges_from": {"r2scan": {"electron_barrier_ev": null, "hole_barrier_ev": null}, "hse06": {"electron_barrier_ev": null, "hole_barrier_ev": null}, "dielectric_dependent_pbe0_at_rest": {"electron_barrier_ev": null, "hole_barrier_ev": null}}, "tests_of_the_structures": {"stacks": {"calculated": 10, "passed": 10}, "cells_of_the_glass": {"calculated": 6, "passed": 6}}, "definitions": "The barrier for holes is the channel's valence edge less the insulator's, and that for electrons is the insulator's conduction edge less the channel's. By our own rule, the glass's valence edge passes over one filled level for every 20 anions, which in oxides usually puts it 0.2 to 0.7 eV under the highest, and with nitrogen can put it further. Its conduction edge passes over up to as many empty levels that are spread over fewer than ten atoms.", "notes_on_the_results": {"why_null": "On silicon, melts by this potential put the conduction edges of Al₂O₃, AlN and ZrO₂ 0.9 to 1.7 eV below those from internal photoemission, so such melts' barriers are left null where the cations are mostly Al or mostly Zr. Values of standard_deviation_between_stacks_ev that aren't known to be sound are left out."}, "run_times": ["r²SCAN and HSE06 on the channel's crystal in our DFT code (8 atoms): 26 s on 16 vCPUs (Intel Xeon).", "melt and quench of the insulator on the channel with PET-MAD, 10 runs (239 atoms): 562 to 1,714 s each on 16 vCPUs (AMD EPYC, Intel Xeon).", "r²SCAN relaxation of the stack in our DFT code, 10 runs (239 atoms): 91 to 303 s each on 16 vCPUs (AMD EPYC, Intel Xeon).", "melt, quench and vibrations of the glass with PET-MAD, on its energy's gradient, 6 runs (119 atoms): 1,978 to 2,913 s each on 4 vCPUs (Intel Xeon).", "r²SCAN relaxation of the glass in our DFT code, 6 runs (119 atoms): 115 to 256 s each on 16 vCPUs (AMD EPYC).", "levels of the glass in our DFT code, once with HSE06 and twice with dielectric-dependent PBE0, 6 runs (119 atoms): 164 to 231 s each on 16 vCPUs (AMD EPYC)."]}